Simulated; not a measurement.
{"formula": "Ti5NbZn4", "space_group": "P4/mmm", "property": "orbital make-up of the electronic states", "method": {"name": "r²SCAN, with Löwdin's projections of the states", "program": "our DFT code", "known_error": "In our tests on 61 crystals, our DFT code and VASP agreed within 0.05 eV on a centre and 1 point on a share nine times in ten, but another choice of orbitals often changes a share by 10 to 60% of itself, and typically moves a centre by 0.1 eV, or by 0.3 for an early metal's d and 0.7 for a metal's p."}, "notes": ["Our DFT code projects the states on free atoms' orbitals, made orthogonal by Löwdin's method, and our own script averages over energy, so counts and shares are approximate.", "A shell's centre is the mean energy of the middle 80% of its filled states, over all its element's atoms, and its marks are the means around their 10% and 90% points. Its count includes its share of the bonds, so a formally empty shell has one too.", "In our tests against measurement (in arXiv:1505.05245 and arXiv:2007.11150), r²SCAN put the d states of Zn and Cd 1.6 to 3.2 eV too high.", "Energies are from the Fermi level, and states are counted down to −17 eV. A shell may have gaps between its marks, so its centre is a mean and needn't be a level. Weight in a distant band can pull a mark far out, and the centre too.", "Densities of states are of both spins, and are converged to about 5%, except beside narrow peaks and in dips. Those at the Fermi level are averaged over about 0.1 eV, so beside a steep edge they take in its tail.", "The rest of the states lies in shells that aren't named, such as most elements' outer s, or in no orbital, as between the atoms. Most metals' empty p shells aren't projected on, so their neighbours' counts and shares take in part of that weight."], "caution": "The crystal's structure or ground state is in some doubt; see the notes after the results.", "structure": {"cell": {"a": 3.224, "c": 15.302}, "sites": [["Ti", "1a", 0, 0, 0], ["Ti", "2g", 0, 0, 0.1958], ["Ti", "2g", 0, 0, 0.3947], ["Nb", "1d", 0.5, 0.5, 0.5], ["Zn", "2h", 0.5, 0.5, 0.0972], ["Zn", "2h", 0.5, 0.5, 0.2953]], "relaxed_in": "r²SCAN", "starting_structure": "a calculated one from the Alexandria database"}, "values": {"filled_shells": {"Ti 3d": {"electrons_per_atom": 3.1, "centre_eV": -1.39, "lower_mark_eV": -4.0, "upper_mark_eV": -0.3}, "Nb 4d": {"electrons_per_atom": 4.5, "centre_eV": -1.52, "lower_mark_eV": -3.0, "upper_mark_eV": -0.4}, "Zn 3d": {"electrons_per_atom": 9.9, "centre_eV": -7.32, "lower_mark_eV": -7.6, "upper_mark_eV": -7.1}}, "states_at_the_fermi_level_per_eV_per_atom": 0.52, "mean_states_per_eV_per_atom_in_ranges_from_the_fermi_level": {"−1.5 to 0 eV": 0.96, "−0.3 to 0 eV": 0.67, "0 to 0.3 eV": 0.69, "0 to 1.5 eV": 0.91}, "shares_at_the_fermi_level_percent": {"Ti 3d": 69, "Nb 4d": 9, "Zn 3d": 1, "the rest": 21}, "states_at_the_fermi_level_per_eV_per_atom_of_its_element": {"Ti 3d": 0.72, "Nb 4d": 0.48, "Zn 3d": 0.009}}, "ground_state": {"method": "r²SCAN", "program": "our DFT code", "energy_above_hull_meV_per_atom": 38, "magnetic_order": "antiferromagnetic"}, "notes_on_the_results": {"notes": ["Within 1.5 eV of the Fermi level the density of states, per eV and atom and averaged over about 0.1 eV, is highest (1.50) at the upper end of that range. Within 1.5 eV of the Fermi level it is lowest (0.51) at −0.05 eV.", "The remaining notes are on the crystal's structure and ground state.", "Only some starts reach its moments, and DFT often gives such a metal moments that the real one lacks, so this one's may not be real."]}, "run_times": {"this_property": ["Our DFT code, r²SCAN single point with density of states (20 atoms, 8×8×8 k-mesh, 15×15×15 k-mesh for the density of states, spin-polarised): 1.8 min on 16 vCPUs (AMD EPYC)."]}}